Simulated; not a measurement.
{"formula": "La2NiGa2", "space_group": "C2/m", "property": "optical response and colour of a metal", "method": {"name": "r²SCAN", "program": "dft", "known_error": "In our tests on 21 metals, its reflectance near 633 nm missed the measured one by 4 percentage points in the median, but by 19 to 28 in copper, TiN and AuAl₂, and in an earlier test by 38 in VN."}, "notes": ["The spectrum is that of independent particles, without local fields or spin–orbit coupling. The free electrons' damping isn't calculated, but taken as 0.1 eV. The transitions between bands are smeared by 0.1 eV, and their lifetimes, which would smooth peaks and dips, are left out.", "A reflectance is a flat surface's at normal incidence, and the colour is that of its mirror reflection in daylight. They and ε are means over polarisations. The film is free-standing and has that mean ε, and the sunlight is AM1.5G. The sphere is far smaller than the wavelength, and a value for a range is a mean over photon energy.", "r²SCAN misplaces the f levels of La, so the transitions from or to them are unreliable.", "The lowest plasmon is taken as the first energy at which ε₁ rises through zero with an ε₂ under 2, or under 5 if that zero is sharp. The strongest peak of energy loss can lie far higher. Over 8 eV ε₁ often grazes zero, so the plasmon can be many eV wide, and another zero could have counted. Its energy hasn't been tested against measurement."], "structure": {"cell": {"a": 11.765, "b": 3.869, "c": 11.797, "beta": 116.64}, "sites": [["La", "4i", 0.0974, 0, 0.3835], ["La", "4i", 0.2792, 0, 0.8567], ["Ni", "4i", 0.4382, 0, 0.1996], ["Ga", "4i", 0.0298, 0, 0.91], ["Ga", "4i", 0.3839, 0, 0.3874]], "relaxed_in": "r²SCAN", "starting_structure": "a calculated one from the Alexandria database"}, "values": {"unscreened_plasma_energy_of_free_electrons_eV": 2.81, "least_unscreened_plasma_energy_over_polarisations_eV": 1.86, "polarisation_of_plasmon_and_onset": "in the direction in which the crystal conducts best", "lowest_plasmon_eV": 12.42, "interband_onset_eV": null, "reflectance_percent": {"450 nm": 52, "550 nm": 51, "633 nm": 53, "650 nm": 52}, "permittivity_at_633_nm": {"ε1": -1.5, "ε2": 17}, "interband_ε2": {"0.5 eV": 66, "0.75 eV": 50, "1 eV": 36, "1.25 eV": 27, "1.5 eV": 22, "2 eV": 16, "3 eV": 12, "5 eV": 6.4}, "plasmonic_quality_−ε1/ε2_at_633_nm": 0.09, "colour_CIELAB": {"L*": 77, "a*": 1, "b*": -1, "C*": 1}, "sunlight_absorbed_by_an_opaque_piece_percent": 43, "daylight_through_a_10_nm_film_percent": 28, "width_of_hyperbolic_range_eV": 0.0, "absorption_of_a_small_sphere_in_water_um2_per_um3": {"400 to 700 nm": 17, "700 to 1350 nm": 5.9}, "mean_interband_ε2_from_800_to_2500_nm": 39}, "ground_state": {"method": "r²SCAN", "program": "dft", "energy_above_hull_meV_per_atom": 70, "magnetic_order": "none"}, "notes_on_the_results": {"notes": ["The free electrons' plasma energy is 2.81 eV (3.8 along b, 2.4 at 12° from c and 1.9 at 15° from a). The plasmon is given for light polarised in the direction in which the crystal conducts best. With the transitions between bands, the lowest plasmon lies at 12.42 eV, where that polarisation's ε₁ rises through zero and ε₂, with the free electrons' part, is 0.62.", "For light polarised in the direction in which the crystal conducts best, the ε₂ of the transitions between bands is already over 1 at 0.3 eV, the lowest energy that is looked at, so no onset is given. A clear window, in which it stays under 1 just above the plasmon, is looked for only where the plasmon lies under 5 eV.", "At 633 nm, by axis, ε is −8.8 + 19i along b, 1.4 + 17i at 57° from c and 3.0 + 14i at 31° from a. Depending on the polarisation, the reflectance runs from 45 to 63%, a contrast of 18 points.", "The absorption of a small sphere of it in water has no strong, clear peak between 0.5 and 5 eV, but rises to 77 μm² per μm³ by 5 eV. The sphere's plasmon needs ε₁ near −3.5 and a small ε₂.", "From 1.31 eV to 2.67 eV, ε₁ is negative for one polarisation and positive for another, and that is the widest of several such stretches. But to count as hyperbolic it has to be larger in size than ε₂ in both, and no such range is 0.05 eV wide. Within that stretch it comes nearest at 2.16 eV, where ε is −6.0 + 15i along b and 3.7 + 15i at 25° from c."]}, "run_times": {"this_property": ["r²SCAN single point with independent-particle optics (10 atoms, 288 k-points, 144-point k-mesh for the optics, 193 bands, k·p interpolation between the k-points): 59 s on 16 vCPUs (AMD EPYC)."]}}